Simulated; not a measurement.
{"film": "amorphous Ga–Zn oxide (Ga:Zn = 1:5)", "defect": "an oxygen vacancy", "method": "Plane-wave PAW DFT in VASP 6.6.1, with the potentials In_d, Ga_d_GW, Zn, O and H, at 450 eV, in a periodic amorphous cell of about 72 metal atoms, made self-consistent at the one k-point (¼, ¼, ¼). Each run begins with a rough one in PBEsol, which in a charged cell gives a BRMIX warning, as it starts from neutral atoms. Every run is a single point at a structure that r²SCAN relaxed in our DFT code, in a cell that a learned potential had quenched. A defect's structure is a minimum from a search about one site. It needn't be the lowest there, nor its charge the stable one. The cell has one defect for about 100 O, and a uniform background cancels any charge. Its O are matched to the perfect film's by the least movement, which also names any vacant site, and a distance from the defect is from the nearest of that site and its H. r²SCAN and LAK are meta-GGAs, and HSE06 is a screened hybrid. A quadrupole coupling, as NMR sees it, is C_Q = eQV_zz/h, where V_zz is the largest principal value in size of the electric field gradient at the nucleus, with the atoms at rest and no spin. η is that tensor's asymmetry, from 0 to 1, and near 1 the sign of C_Q means little. Q is 2.85783 for ²H, −25.58 for ¹⁷O, 772 for ¹¹⁵In, 107 for ⁷¹Ga and 122 for ⁶⁷Zn, in mb (Pyykkö, Mol. Phys. 116, 1328, 2018), the last good to 8%. The cores are frozen, so their polarisation is left out. The atoms described are any H, any hydroxyl's O, the nearest metal to any H on metal and, where electrons are trapped, the nearby metal or pair of metals whose spheres gain most s electrons in r²SCAN. Beside an H, those must also match the metals that hold the electrons in our DFT code. If that leaves no O or no metal, the most changed one is added, which is that within 4 Å whose 1s level the defect moves most, up or down. In, Ga and Zn count as bonded to O within 2.65, 2.35 and 2.5 Å, and to H within 2.45, 2.2 and 2.25, and H to O within 1.3.", "film's_making": "The film is modelled by 7 cubic, periodic and stoichiometric cells of 150 atoms, with no surface and no hydrogen of their own. A learned potential cooled each from a melt, at 30 K/ps from 1,900 to 700 K, at no pressure. Most compositions were cooled more slowly, but those like this one then tend to crystallise. 1 more of this film's cells was dropped for beginning to crystallise. r²SCAN relaxed the cells to zero pressure, though a cube keeps a shear stress of about 1 GPa, and aged them: it put a vacancy (neutral, and +2) or a proton at each O, or a hydride beside each metal atom, relaxed, undid that and relaxed again, and kept any form that was over 0.04 eV lower with no O–O or metal–metal bond. A wider search can still find lower ones. A sputtered or ALD film isn't made so, and its structure may differ.", "known_errors": "Against PySCF's r²SCAN with all electrons in 11 small molecules, the gradients at In, Ga and Zn were on average 10 to 12% too small with the usual potentials, and 2 to 4% with semicore ones, which free the next s and p shells. With either they were about 4% too small at O, and 3% too large at H. In four cells of amorphous InGaZnO₄, semicore potentials raised In's by 10%, Ga's by 9% and Zn's by 4%. No value here is corrected for that. In five defects' cells with the usual potentials, a cutoff of 600 eV or four k-points moved an element's in r²SCAN by under 1% on average. No larger cell was tried, and no second code has repeated a film.", "lab_check": "Against seven measured couplings of Zn, Ga and O in crystalline oxides and hydroxides, r²SCAN's median miss was 20%, which misses our bar of 15%, LAK's 20% and HSE06's 18%. r²SCAN's were 20 to 26% too small at three Ga, 43% at the one Zn, and up to 17% too large at three O. With semicore potentials, which we tried afterwards, its median miss was 18%. We found none at In or H, or in a film.", "series": "Quadrupole couplings: oxygen vacancies in amorphous Ga–Zn oxide (Ga:Zn = 1:5)", "cell": {"name": "cell 1, site 130", "atoms_with_no_defect": "Ga12 Zn60 O78", "side_Å": 12.43, "film's_density_g/cm³": 5.27}, "charge": "+2", "metals_about_the_vacant_site_in_the_perfect_film": "GaZn3", "atoms_within_4_Å_of_the_defect_or_described_below,_by_their_numbers_in_this_cell,_xyz_in_Å": "the vacant site: 0.00 0.00 0.00; Zn 41: 0.20 2.10 0.11; O 91: 1.21 1.23 -1.35; Zn 31: 1.29 -0.72 -1.66; Zn 17: -0.37 -1.45 1.74; Ga 7: -2.32 0.59 -0.10; O 87: -1.99 -0.75 1.13; O 123: -1.64 2.23 0.41; O 101: -2.24 -0.28 -1.72; O 72: 0.70 -2.49 -1.38; O 135: 0.88 -0.58 2.91; O 136: 1.61 2.40 1.34; Zn 70: 1.34 1.35 2.90; O 116: 3.21 -0.99 -1.02; O 137: 0.63 -0.37 -3.46; Zn 63: -1.23 -0.30 -3.36; O 78: -0.43 -3.36 1.28; Zn 71: 3.34 0.98 -1.25; Ga 3: 0.72 2.65 -2.53; Ga 9: -0.17 -3.77 -0.48", "about_this_form": ["The film doesn't go back once this defect is undone, so its changes include a lasting rearrangement."], "nuclei": [{"nucleus": "¹⁷O of atom 87", "is": "the most changed O within 4 Å", "neighbours_(and_how_many_O_each_metal_has)": "Ga at 1.84 Å (4 O), Zn at 1.87 Å (3 O), Zn at 1.94 Å (4 O)", "from_the_defect_Å": 2.41, "in_the_perfect_film": "Ga at 1.87 Å (5 O), Zn at 1.91 Å (4 O), Zn at 1.96 Å (4 O)", "moved_from_there_Å": 0.33, "in_the_perfect_film_in_r²SCAN": {"C_Q_MHz": 3.32, "η": 0.22}, "C_Q_MHz": {"r²SCAN": 4.96, "LAK": 4.62, "HSE06": 5.15}, "η": {"r²SCAN": 0.25, "LAK": 0.24, "HSE06": 0.28}}, {"nucleus": "⁶⁷Zn of atom 17", "is": "the most changed metal within 4 Å", "neighbours": "O at 1.87, 1.91 and 1.97 Å; nearest metal Ga at 2.88 Å", "from_the_defect_Å": 2.3, "in_the_perfect_film": "O at 1.96, 2.00, 2.00 and 2.00 Å; nearest metal Ga at 2.91 Å", "moved_from_there_Å": 0.3, "in_the_perfect_film_in_r²SCAN": {"C_Q_MHz": 15.7, "η": 0.29}, "C_Q_MHz": {"r²SCAN": 51.2, "LAK": 52.2, "HSE06": 51.8}, "η": {"r²SCAN": 0.25, "LAK": 0.25, "HSE06": 0.28}}], "other_atoms_within_4_Å": {"columns": "the atom (and its neighbours), its distance from the defect in Å, C_Q in MHz in the perfect film in r²SCAN, the same here in r²SCAN, LAK and HSE06, and η here in r²SCAN", "rows": ["Zn 41 (4 O) 2.12 22.9 35.2 35.7 36.0 0.60", "O 91 (GaZn3, was Ga2Zn2) 2.19 -2.75 3.61 3.54 3.67 0.65", "Zn 31 (4 O) 2.22 -6.2 34.0 34.6 34.4 0.32", "Ga 7 (4 O, was 5 O) 2.40 8.7 12.7 12.7 13.1 0.91", "O 123 (GaZn3) 2.80 -2.31 3.43 -3.27 3.63 1.00", "O 101 (GaZn3) 2.84 -2.87 -4.48 -4.23 -4.65 0.62", "O 72 (GaZn2) 2.93 3.55 4.97 4.70 5.16 0.73", "O 135 (Zn4) 3.09 1.83 2.57 2.55 2.60 0.56", "O 136 (GaZn2) 3.19 4.41 4.82 4.45 5.04 0.83", "Zn 70 (4 O) 3.47 27.5 22.1 22.5 22.3 0.20", "O 116 (Zn4) 3.51 -3.89 -2.83 -2.62 -2.94 0.15", "O 137 (GaZn2) 3.53 5.25 4.31 4.05 4.47 0.79", "Zn 63 (4 O) 3.59 27.8 -23.4 -23.6 -24.4 0.97", "O 78 (Ga2Zn) 3.62 4.15 4.00 3.76 4.10 0.66", "Zn 71 (4 O) 3.69 20.9 20.1 20.4 20.6 0.72", "Ga 3 (4 O) 3.74 22.2 20.2 20.1 21.0 0.32", "Ga 9 (4 O) 3.81 -6.8 16.4 16.3 17.1 0.32"]}, "run_times": ["r²SCAN ground state, with core levels and field gradients, in VASP, 2 runs (149 to 150 atoms): 291 to 390 s each on 16 vCPUs (Intel Xeon).", "LAK ground state, with core levels and field gradients, in VASP (149 atoms): 429 s on 16 vCPUs (Intel Xeon).", "HSE06 ground state, with core levels and field gradients, in VASP (149 atoms): 2,257 s on 16 vCPUs (AMD EPYC)."]}